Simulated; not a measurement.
{"formula": "Fe3Co2Pt4", "space_group": "C2/m", "property": "magnetic moments under pressure", "method": {"name": "r²SCAN, from cells of slightly less and more volume with the shape and atoms relaxed, at 0 K", "program": "dft", "known_error": "In our tests of r²SCAN on three strongly magnetic metals, the net moment's fall with pressure was within 12% of the measured one in two of them, but three times too small in YFe₂, and in 29 crystals whose d ln m/d ln V was 1 or more, another meta-GGA found no magnetic order in half, and typically differed by a factor of two in the rest."}, "notes": ["The values leave out spin–orbit coupling.", "The remaining notes are on the crystal's structure and ground state.", "r²SCAN puts the magnetic metals Cr, Fe and Co too low in energy beside many of their compounds, so one that has been made can seem unstable, most of all where that element is among its competing phases.", "r²SCAN can give a metal moments that are too large, or that the real one lacks, and can choose the wrong order."], "values": {"log_moment_slope_with_log_volume": 0.36, "hydrostatic_bulk_modulus_GPa": 216}, "structure": {"cell": {"a": 8.411, "b": 3.841, "c": 7.931, "beta": 108.53}, "sites": [["Fe", "2a", 0, 0, 0], ["Fe", "4i", 0.3351, 0, 0.4402], ["Co", "4i", 0.3196, 0, 0.7631], ["Pt", "4i", 0.0108, 0, 0.3336], ["Pt", "4i", 0.3398, 0, 0.1076]], "relaxed_in": "r²SCAN", "starting_structure": "a calculated one from the Alexandria database"}, "ground_state": {"method": "r²SCAN", "program": "dft", "energy_above_hull_meV_per_atom": 40, "magnetic_order": "ferromagnetic"}, "notes_on_the_results": {"notes": ["With 2% less and more volume (steps of 0.02 in ln V), and the shape and atoms relaxed, in the same magnetic order, the pressure changes by +4.54 and −4.09 GPa, which is a bulk modulus of 216 GPa. Each 1% of volume changes a by 0.33%, b by 0.40% and c by 0.28%, and the angles too.", "The integral of the spin density's size, which is 1.80 μB per atom, changes by −0.74% when squeezed and by +0.71% when stretched, so d ln m/d ln V is 0.36. The net moment changes by −0.080 and +0.081 μB per formula unit."]}, "run_times": {"this_property": ["r²SCAN relaxation in a fixed cell, 9 runs (9 atoms, 768 k-points, spin-polarised): from 28 s (2 steps) to 5.3 min (4 steps) on 16 vCPUs, summing to 17 min."]}}